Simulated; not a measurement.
{"formula": "AgSbO3", "space_group": "Fd-3m", "property": "core-level shift in X-ray photoemission", "of": {"line": "O 1s", "reference": "IrO₂, in space group 136"}, "method": {"name": "r²SCAN without spin–orbit coupling, with a core electron taken out of one atom in a supercell of 80 atoms, and the valence electrons relaxed (ΔSCF). Our own script subtracts the reference crystal's result", "program": "VASP 6.6.1, with our DFT code and pydefect 0.10.1 for a charged supercell's images", "known_error": "In our tests on 16 lines of oxides with a gap, 11 shifts were 0.4 to 1.5 eV above the measured ones, by 1.1 on average, and the others, which were Ti's and those of the narrow-gap Bi₂O₂Se, were up to 0.8 below them."}, "notes": ["The hole leaves the supercell charged. The screening part includes a correction of +0.47 eV for its periodic images, with the electrons' permittivity of 4.2 that our DFT code gives in r²SCAN.", "Counted from the valence band's top, as the known error's measurements of such crystals are too, a shift tells as much of that top as of the atom's charge. Counted from the Fermi level, as most spectra are, the line would lie higher by up to that top's real distance from the conduction band. The top is r²SCAN's, whose error differs between kinds of state, so a small shift between two crystals with unlike tops may be the functional's.", "A positive shift is a higher binding energy than the reference's. The initial-state part is from the level's depth in the ground state, and the screening part is positive where the hole is screened less well than in the reference. Satellites, vibrations and surfaces are left out.", "The level's depth is from the crystal's own cell, and the screening part from two runs of the supercell with the same settings, with the hole and without. There the hole's atom is a species of its own, and the others may have softer PAW files.", "The reference was calculated at its measured structure.", "The remaining notes are on the crystal's structure and ground state.", "r²SCAN puts Cu's and Ag's filled d levels too high, so such a compound's gap is typically 0.8 to 1.5 eV too narrow, and can close.", "With spin–orbit coupling a gap in r²SCAN is usually too narrow, so it needn't be nearer the real one than the gap without."], "values": {"binding_energy_from_the_valence_band_top_eV": 528.93, "binding_energy_shift_eV": -1.07, "initial_state_part_eV": -2.53, "screening_part_eV": 1.46, "counted_from": "the valence band's top", "reference_counted_from": "the Fermi level"}, "structure": {"origin_choice": 2, "cell": {"a": 10.285}, "sites": [["Ag", "16c", 0, 0, 0], ["Sb", "16d", 0.5, 0.5, 0.5], ["O", "48f", 0.4257, 0.125, 0.125]], "relaxed_in": "r²SCAN", "starting_structure": "a measured one from the Crystallography Open Database"}, "ground_state": {"method": "r²SCAN", "program": "our DFT code", "energy_above_hull_meV_per_atom": 0, "magnetic_order": "none"}, "run_times": {"this_property": ["Our DFT code, r²SCAN DFPT permittivity and Born charges with their ground state (20 atoms, 5×5×5 k-mesh, 6×6×6 k-mesh for the field's response in a reduced basis): 2.2 min on 16 vCPUs (AMD EPYC).", "pydefect, image-charge correction: 2 s on 4 vCPUs (AMD EPYC).", "Its runs, timed or not, include those on its reference."]}}